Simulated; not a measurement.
{"formula": "Sr7CaPd2O12", "space_group": "R32", "property": "electronic permittivity and Born charges", "method": {"name": "HSE06 perturbation theory, with the ions held, on the structure from r²SCAN", "program": "dft", "known_error": "In our tests of HSE06 on 19 crystals without moments, the electronic permittivity was typically 2% from the measured one, and at worst 35% too low."}, "notes": ["The indices and the reflectance, at normal incidence, hold well below the gap and above the vibrations, and the polarisability is by Clausius and Mossotti's relation. A single permittivity is a mean over directions, and the single index and the reflectance follow from the mean electronic permittivity. The principal indices are listed lowest first, and the birefringence is their spread.", "Tensors have x along a and y in the plane of a and b, and a Born tensor is that of the atom at its site's listed position, with a row for each direction of the field. An element's sites are numbered in the structure's order.", "The structure's stability wasn't tested in HSE06.", "The remaining notes are on the crystal's structure and ground state.", "In our tests on compounds of Rh, Ir, Pd, Pt or Au with oxygen or a halogen, the gap in r²SCAN was typically 30 to 50% narrower than HSE06's, which may itself be too wide."], "structure": {"cell": {"a": 9.721, "c": 11.686}, "sites": [["Sr", "3a", 0, 0, 0], ["Sr", "9d", 0.3686, 0, 0], ["Sr", "9e", 0.6336, 0, 0.5], ["Ca", "3b", 0, 0, 0.5], ["Pd", "6c", 0, 0, 0.2536], ["O", "18f", 0.0255, 0.1833, 0.1518], ["O", "18f", 0.0254, 0.8445, 0.643]], "relaxed_in": "r²SCAN", "starting_structure": "a guess, made by putting other elements into another crystal's structure, and relaxing or resizing it with learned potentials"}, "values": {"electronic_permittivity": 4.25, "refractive_index": 2.06, "principal_refractive_indices": [2.042, 2.042, 2.102], "birefringence": 0.06, "reflectance_below_the_gap": 0.12, "electronic_polarisability_Å3_per_formula_unit": 39.6, "electronic_permittivity_tensor": [[4.17, 0, 0], [0, 4.17, 0], [0, 0, 4.42]], "born_charges_e": [{"site": "Sr1", "mean": 2.4, "tensor": [[1.59, 0, 0], [0, 1.59, 0], [0, 0, 4.02]]}, {"site": "Sr2", "mean": 2.62, "tensor": [[2.49, 0, 0], [0, 3.02, 0.57], [0, 0.45, 2.34]]}, {"site": "Sr3", "mean": 2.63, "tensor": [[2.62, 0, 0], [0, 2.95, 0.54], [0, 0.43, 2.32]]}, {"site": "Ca", "mean": 2.22, "tensor": [[1.46, 0, 0], [0, 1.46, 0], [0, 0, 3.74]]}, {"site": "Pd", "mean": 2.42, "tensor": [[2.3, 0, 0], [0, 2.3, 0], [0, 0, 2.66]]}, {"site": "O1", "mean": -2.11, "tensor": [[-1.69, 0.45, -0.3], [0.29, -2.36, 0.64], [-0.29, 0.62, -2.29]]}, {"site": "O2", "mean": -2.09, "tensor": [[-1.84, 0.42, 0.45], [0.55, -2.21, -0.61], [0.45, -0.65, -2.23]]}]}, "ground_state": {"method": "r²SCAN", "program": "dft", "energy_above_hull_meV_per_atom": 0, "magnetic_order": "none"}, "run_times": {"this_property": ["HSE06 single point (22 atoms, 3×3×3 k-mesh): 32 s on 16 vCPUs (AMD EPYC).", "HSE06 DFPT permittivity and Born charges with their ground state (22 atoms, 3×3×3 k-mesh, further k-points of its own for the field's response): 62 s on 32 vCPUs (AMD EPYC).", "Together these used 42 vCPU-minutes."]}}